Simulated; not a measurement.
{"formula": "TiNbNi6", "space_group": "P-6m2", "property": "optical response and colour of a metal", "method": {"name": "r²SCAN", "program": "dft", "known_error": "In our tests on 21 metals, its reflectance near 633 nm missed the measured one by 4 percentage points in the median, but by 19 to 28 in copper, TiN and AuAl₂, and in an earlier test by 38 in VN."}, "notes": ["The spectrum is that of independent particles, without local fields or spin–orbit coupling. The free electrons' damping isn't calculated, but taken as 0.1 eV. The transitions between bands are smeared by 0.1 eV, and their lifetimes, which would smooth peaks and dips, are left out.", "A reflectance is a flat surface's at normal incidence, and the colour is that of its mirror reflection in daylight. They and ε are means over polarisations. The film is free-standing and has that mean ε, and the sunlight is AM1.5G. The sphere is far smaller than the wavelength, and a value for a range is a mean over photon energy.", "The lowest plasmon is taken as the first energy at which ε₁ rises through zero with an ε₂ under 2, or under 5 if that zero is sharp. The strongest peak of energy loss can lie far higher. Over 8 eV ε₁ often grazes zero, so the plasmon can be many eV wide, and another zero could have counted. Its energy hasn't been tested against measurement."], "values": {"unscreened_plasma_energy_of_free_electrons_eV": 2.9, "least_unscreened_plasma_energy_over_polarisations_eV": 2.5, "polarisation_of_plasmon_and_onset": "along c", "lowest_plasmon_eV": 11.69, "interband_onset_eV": null, "reflectance_percent": {"450 nm": 66, "550 nm": 66, "633 nm": 63, "650 nm": 63}, "permittivity_at_633_nm": {"ε1": 14, "ε2": 46}, "interband_ε2": {"0.5 eV": 17, "0.75 eV": 26, "1 eV": 28, "1.25 eV": 42, "1.5 eV": 44, "2 eV": 46, "3 eV": 25, "5 eV": 8.3}, "colour_CIELAB": {"L*": 84, "a*": -1, "b*": 0, "C*": 1}, "sunlight_absorbed_by_an_opaque_piece_percent": 38, "daylight_through_a_10_nm_film_percent": 8, "width_of_hyperbolic_range_eV": 0.06, "absorption_of_a_small_sphere_in_water_um2_per_um3": {"400 to 700 nm": 7.2, "700 to 1350 nm": 2.2}, "mean_interband_ε2_from_800_to_2500_nm": 33}, "structure": {"cell": {"a": 5.079, "c": 4.201}, "sites": [["Ti", "1a", 0, 0, 0], ["Nb", "1d", "1/3", "2/3", 0.5], ["Ni", "3j", 0.5055, 0.4945, 0], ["Ni", "3k", 0.8295, 0.1705, 0.5]], "relaxed_in": "r²SCAN", "starting_structure": "a guess, made by putting other elements into a known structure and scaling its cell"}, "ground_state": {"method": "r²SCAN", "program": "dft", "energy_above_hull_meV_per_atom": 16, "magnetic_order": "none"}, "notes_on_the_results": {"notes": ["The free electrons' plasma energy is 2.90 eV (2.5 across c and 3.6 along c). The plasmon is given for light polarised along c, where the crystal conducts best. That polarisation's ε₁ first rises through zero at 0.60 eV, but with an ε₂ of 15 that is too damped to count as a plasmon. The lowest zero that is sharp, or has little loss, is the plasmon at 11.69 eV.", "Up to 8 eV, the mean ε₂ of the transitions between bands has local peaks of 49 at 1.4 eV and 47 at 2.1 eV. For light polarised along c, the ε₂ of the transitions between bands is already over 1 at 0.3 eV, the lowest energy that is looked at, so no onset is given. A clear window, in which it stays under 1 just above the plasmon, is looked for only where the plasmon lies under 5 eV.", "The absorption of a small sphere of it in water has no strong, clear peak between 0.5 and 5 eV, but rises to 57 μm² per μm³ by 5 eV. The sphere's plasmon needs ε₁ near −3.5 and a small ε₂.", "From 0.45 eV to 0.51 eV the crystal is hyperbolic: ε₁ is negative for one polarisation and positive for another, and in both larger in size than ε₂. The loss matters least at 0.49 eV, where ε is 32 + 26i across c and −26 + 21i along c. Its lower end is set by the positive ε₁, and just beyond it ε is 25 + 26i across c. Its upper end is set by the negative ε₁, and just beyond it ε is −18 + 18i along c."]}, "run_times": {"this_property": ["r²SCAN single point with independent-particle optics (8 atoms, 810 k-points, 139 bands, k·p interpolation between the k-points): 2.6 min on 4 vCPUs (AMD EPYC)."]}}